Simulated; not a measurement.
{"formula": "Mg2VO3(PO4)", "space_group": "Cm", "property": "orbital make-up of the electronic states", "method": {"name": "r²SCAN, with Löwdin's projections of the states", "program": "our DFT code", "known_error": "In our tests on 61 crystals, our DFT code and VASP agreed within 0.05 eV on a centre and 1 point on a share nine times in ten, but another choice of orbitals often changes a share by 10 to 60% of itself, and typically moves a centre by 0.1 eV, or by 0.3 for an early metal's d and 0.7 for a metal's p."}, "notes": ["Our DFT code projects the states on free atoms' orbitals, made orthogonal by Löwdin's method, and our own script averages over energy, so counts and shares are approximate.", "A shell's centre is the mean energy of the middle 80% of its filled states, over all its element's atoms, and its marks are the means around their 10% and 90% points. Its count includes its share of the bonds, so a formally empty shell has one too.", "What a shell has below the lowest energy that is counted, as in the 2s bands of N, O and F, is left out, so its count can be short.", "Energies are from the valence-band top, and states are counted down to −12 eV. A shell may have gaps between its marks, so its centre is a mean and needn't be a level. Weight in a distant band can pull a mark far out, and the centre too.", "The shares of the highest filled and the lowest empty state are means over any states that are degenerate with them. Those within 0.3 eV can differ, since a flatter band nearby can outweigh that state.", "The rest of the states lies in shells that aren't named, such as most elements' outer s, or in no orbital, as between the atoms. Most metals' empty p shells aren't projected on, so their neighbours' counts and shares take in part of that weight.", "The remaining notes are on the crystal's structure and ground state.", "In our tests on thirteen oxides of pentavalent V, the gap in r²SCAN was from 13% narrower than the measured one to 30% wider, and more often wider."], "structure": {"cell": {"a": 6.391, "b": 8.445, "c": 4.736, "beta": 103.15}, "sites": [["Mg", "4b", 0, 0.1893, 0], ["V", "2a", 0.2606, 0, 0.5975], ["P", "2a", 0.7276, 0, 0.4051], ["O", "2a", 0.1166, 0, 0.2489], ["O", "2a", 0.5243, 0, 0.5332], ["O", "2a", 0.9124, 0, 0.6813], ["O", "4b", 0.227, 0.3504, 0.2229], ["O", "4b", 0.2613, 0.169, 0.7904]], "relaxed_in": "r²SCAN", "starting_structure": "a calculated one from the Open Quantum Materials Database"}, "values": {"filled_shells": {"V 3d": {"electrons_per_atom": 2.9, "centre_eV": -3.23, "lower_mark_eV": -5.1, "upper_mark_eV": -1.7}, "P 3p": {"electrons_per_atom": 1.0, "centre_eV": -4.97, "lower_mark_eV": -5.9, "upper_mark_eV": -2.4}, "O 2p": {"electrons_per_atom": 5.1, "centre_eV": -2.35, "lower_mark_eV": -5.4, "upper_mark_eV": -0.4}}, "shares_within_0.3_eV_of_the_valence_band_top_percent": {"O 2p": 98, "V 3d": 1, "the rest": 1}, "shares_within_0.3_eV_of_the_conduction_band_bottom_percent": {"V 3d": 71, "O 2p": 25, "P 3p": 1, "the rest": 4}, "shares_of_the_highest_filled_state_percent": {"O 2p": 98, "V 3d": 1, "the rest": 1}, "shares_of_the_lowest_empty_state_percent": {"V 3d": 72, "O 2p": 21, "P 3p": 1, "the rest": 6}}, "ground_state": {"method": "r²SCAN", "program": "our DFT code", "energy_above_hull_meV_per_atom": 8, "magnetic_order": "none"}, "run_times": {"this_property": ["Our DFT code, r²SCAN single point with density of states (11 atoms, 150 k-points, 1,452-point k-mesh for the density of states): 25 s on 16 vCPUs (AMD EPYC)."]}}